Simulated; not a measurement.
{"formula": "K3CuP2S7", "space_group": "P2_1/c", "property": "relaxed structure and formation energy", "method": {"name": "r²SCAN+rVV10", "program": "dft"}, "notes": ["A learned potential took the relaxation's first steps, and DFT finished it. No distortion of lower symmetry was looked for, except any that an order of spins or orbitals brings, so the crystal may be unstable against one.", "The hull is built from a list of measured and predicted phases of these elements, in the same method. Most of those were relaxed by a learned potential and then loosely by DFT, which in a few left the potential's cell as it was.", "In our tests the cohesive energies of 22 transition metals missed by 0.4 eV per atom on average, and a compound carries its elements' errors in proportion.", "A label such as K1 counts that element's sites, in the structure's order.", "The formation energy is relative to bcc K, fcc Cu, black P (measured enthalpies usually start from red P or else from white P, which lies higher) and orthorhombic S₈.", "Our list of phases has no other structure of this formula, so none was compared.", "r²SCAN+rVV10 puts Cu's and Ag's filled d levels too high, so such a compound's gap is typically 0.6 to 1.1 eV too narrow, and can close."], "structure": {"cell": {"a": 15.021, "b": 6.671, "c": 12.943, "beta": 99.42}, "sites": [["K", "4e", 0.0274, 0.2227, 0.4042], ["K", "4e", 0.1972, 0.7366, 0.8175], ["K", "4e", 0.4276, 0.133, 0.8399], ["Cu", "4e", 0.3033, 0.5186, 0.0643], ["P", "4e", 0.146, 0.2404, 0.6702], ["P", "4e", 0.3385, -0.0012, 0.1148], ["S", "4e", 0.0123, 0.1949, 0.1492], ["S", "4e", 0.1635, 0.5205, 0.0919], ["S", "4e", 0.1918, 0.0147, 0.0854], ["S", "4e", 0.209, 0.2354, 0.8183], ["S", "4e", 0.3615, 0.7052, 0.5042], ["S", "4e", 0.3848, 0.5991, 0.7592], ["S", "4e", 0.3957, 0.2366, 0.581]], "relaxed_in": "r²SCAN+rVV10", "before_relaxation": {"source": "a calculated one from the Materials Project", "space_group": "P2_1/c", "cell": {"a": 15.364, "b": 6.763, "c": 13.412, "beta": 98.58}, "sites": [["K", "4e", 0.0275, 0.2207, 0.4035], ["K", "4e", 0.1991, 0.7395, 0.8167], ["K", "4e", 0.4282, 0.1511, 0.8428], ["Cu", "4e", 0.3036, 0.5198, 0.0662], ["P", "4e", 0.1465, 0.2401, 0.6684], ["P", "4e", 0.3374, 0.0004, 0.114], ["S", "4e", 0.0158, 0.1938, 0.1472], ["S", "4e", 0.1647, 0.5196, 0.0934], ["S", "4e", 0.1939, 0.0178, 0.0868], ["S", "4e", 0.2054, 0.2364, 0.8124], ["S", "4e", 0.3586, 0.7022, 0.5055], ["S", "4e", 0.3825, 0.6006, 0.7527], ["S", "4e", 0.3944, 0.2359, 0.583]]}}, "values": {"formation_energy_eV_per_atom": -0.892, "energy_above_hull_meV_per_atom": 0, "cohesive_energy_eV_per_atom": 3.63, "band_gap_eV": 2.48, "gap_is_direct": false, "least_direct_gap_eV": 2.56, "density_g_per_cm3": 2.43, "volume_Å3_per_atom": 24.6, "magnetic_order": "none", "dimensions_of_bonding": 3, "is_polar": false, "nearest_neighbours_Å": {"P–S": 1.99, "Cu–S": 2.19, "K–S": 3.12}, "neighbours": {"K1": "9 S at 3.12 to 3.85 Å", "K2": "9 S (7 at 3.17 to 3.43 and 2 at 3.94 to 3.95 Å) and 1 Cu at 3.63 Å [1 more S at 4.33 Å]", "K3": "9 S at 3.29 to 3.77 Å", "Cu": "3 S (2 at 2.19 and 1 at 2.23 Å) [CuS₃ trigonal plane]", "P1 and P2": "4 S at 1.99 to 2.18 Å", "S1": "1 P at 2.03 Å and 5 K (2 at 3.26, 2 at 3.28 and 1 at 3.62 Å)", "S2": "1 P at 2.05 Å, 1 Cu at 2.19 Å (P–S–Cu 106°) and 4 K (3 at 3.18 to 3.33 and 1 at 3.94 Å)", "S3": "2 P at 2.14 and 2.18 Å (110° apart) and 4 K at 3.43 to 3.95 Å", "S4": "1 P at 2.00 Å and 4 K at 3.12 to 3.35 Å", "S5 and S7": "1 P at 2.04 Å, 1 Cu at 2.19 to 2.23 Å (P–S–Cu 101 to 114°) and 3 K at 3.18 to 3.77 Å", "S6": "1 P at 1.99 Å and 4 K (3 at 3.17 to 3.31 and 1 at 3.74 Å)"}, "shortest_distances_of_other_pairs_Å": {"K–P": 3.58}, "lowest_mixture_of_other_formulas": [{"formula": "K2PS4", "space_group": "P2_1/c", "share_of_atoms": 0.359, "formation_energy_eV_per_atom": -0.973, "structure_is_by_analogy": true}, {"formula": "K4P2S6", "space_group": "P2_1/c", "share_of_atoms": 0.308, "formation_energy_eV_per_atom": -1.123, "structure_is_from": "the Materials Project"}, {"formula": "Cu3PS4", "space_group": "Pmn2_1", "share_of_atoms": 0.205, "formation_energy_eV_per_atom": -0.376, "structure_is_from": "the Materials Project"}, {"formula": "K2P2S6", "space_group": "Immm", "share_of_atoms": 0.128, "formation_energy_eV_per_atom": -0.796, "structure_is_from": "the Materials Project"}], "energy_above_that_mixture_meV_per_atom": -18}, "notes_on_the_results": {"notes": ["Through its 3 S, Cu shares corners with 3 P. Through its 4 S, P1 shares corners with 1 Cu and 1 P (P–S–P 110°). Through its 4 S, P2 shares corners with 2 Cu and 1 P (P–S–P 110°). That count leaves out K.", "The relaxed crystal is itself among the listed phases, one from the Materials Project, and the Materials Project or the COD lists a sample in its space group.", "No moments survive from a start with parallel spins.", "The band gap is indirect, from the zone-boundary point k = (0.5, 0.5, 0) to the zone-boundary point k = (0.5, 0, 0). The least direct gap lies at the zone-boundary point k = (0.5, 0, 0). Here k is in the reciprocal axes of the conventional cell."], "on_the_method": {"known_error": "On compounds with a large volume per atom in our tests, it missed measured formation enthalpies by 0.06 eV per atom and volumes by 1.7% on average. Its competing phases and elements may have used any of our builds. Put on one zero, their energies agreed within 0.13 meV per atom in nine of ten, but about one magnetic run in fifty ended in another state."}}, "run_times": {"relaxation_and_ground_state": ["The learned potential PET-MAD, first guess at the structure, which DFT may not use (52 atoms): 22 s on 4 vCPUs (AMD EPYC).", "r²SCAN+rVV10 single point, 2 runs (52 atoms): 20 s (36 k-points) and 29 s (8 k-points, spin-polarised) on 16 vCPUs (AMD EPYC).", "r²SCAN+rVV10 relaxation (52 atoms, 8 k-points, 7 steps): 33 s on 16 vCPUs (AMD EPYC).", "r²SCAN+rVV10 single point with band energies, 2 runs (52 atoms, 8 k-points): 34 s (bands at 32 k-points) and 43 s (bands at 35 k-points) on 16 vCPUs (AMD EPYC).", "Together these used 44 vCPU-minutes."]}}